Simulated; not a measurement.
{"series": "on several surfaces: P(NMe₂)₃ binds at X–H and loses NMe₂ as HNMe₂", "what_changes": "the surface", "about": "These values are gathered from the members' own records, and the series may have further members that aren't given here. A pair of members is compared in the methods that have both. The methods disagree on it if two put it in opposite orders, each by more than any stated margin, and it's otherwise too close to tell if one is within that margin. Signs are counted likewise. A percentage is null where the mean size is within the margin. Agreement between methods doesn't show that they're right.", "quantities": [{"quantity": "the barrier from the lowest earlier minimum on the surface to the saddle, in eV", "methods_and_checks": [{"for": ["Si(100)-(2×1), with one H on each dimer atom"], "about": "Plane-wave PAW DFT on slabs in VASP 6.6.1, with no zero-point terms. A learned potential proposed the structures, r²SCAN+rVV10 converged them, and any other method is a single point on those. This sort of step hasn't been checked against measurements. Where 17 of our saddles' energies from the gas were set against experiments, mostly for small molecules on silicon and metals, r²SCAN+rVV10 was off by 0.38 eV on average (70% of their mean size), and too low in 16. On the same structures the error was 0.30 eV (55%) in rev-vdW-DF2, 0.28 eV (51%) in RPBE. These checks, and any counts of repeated searches, are from calculations in our DFT code, another code. On our DFT code's structures for 81 cases, VASP's barriers and energies differed from that code's by a mean 0.016 eV in r²SCAN+rVV10 (1.4% of their mean size), by 0.009 eV or less in HSE06-D3(BJ) and RPBE (under 1%), and by 0.031 eV in rev-vdW-DF2 (3%). In the 38 quickest of 64 cases that were repeated whole, r²SCAN+rVV10's values differed by a median 0.013 eV (1%). But three of those searches ended with another path or site, and had values up to fourfold, or 1.5 eV, apart. RPBE has no dispersion term, so can put a state that dispersion binds, as it does a large adsorbed molecule, far too high. The methods' agreement is therefore also counted without it. A value “on a cluster” is a hybrid's on the slab, corrected to the named method on a cluster that is cut from it, and so isn't independent of that hybrid's."}, {"for": ["hydroxylated α-Al₂O₃(0001), with 15.3 bridging OH per nm²"], "about": "Plane-wave PAW DFT on slabs in VASP 6.6.1, with no zero-point terms. A learned potential proposed the structures, r²SCAN+rVV10 converged them, and any other method is a single point on those. This sort of step missed our check against measurements. Against 4 measured apparent activation energies, of silanes with silica's OH and of water with Al–CH₃, with zero-point terms added, r²SCAN+rVV10 was off by 0.27 eV on average (31% of their mean size), and too low in 2. On the same structures the error was 0.26 eV (30%) in HSE06-D3(BJ), 0.28 eV (33%) in rev-vdW-DF2, 0.48 eV (56%) in RPBE. Of 5 differences over 0.3 eV between those cases, r²SCAN+rVV10 had the right sign in 3, and was off by 0.45 eV (55%) on average. One reference was measured in supercritical CO₂, and one is our slope through two measured rates. No barrier of a metal precursor, or on a nitride, was checked. As a rough test of energies, one molecule's ligand exchanges in r²SCAN+rVV10 released this share of a whole cycle's measured heat, which includes the film's condensation: 72% for Al₂O₃. These checks, and any counts of repeated searches, are from calculations in our DFT code, another code. On our DFT code's structures for 81 cases, VASP's barriers and energies differed from that code's by a mean 0.016 eV in r²SCAN+rVV10 (1.4% of their mean size), by 0.009 eV or less in HSE06-D3(BJ) and RPBE (under 1%), and by 0.031 eV in rev-vdW-DF2 (3%). In the 38 quickest of 64 cases that were repeated whole, r²SCAN+rVV10's values differed by a median 0.013 eV (1%). But three of those searches ended with another path or site, and had values up to fourfold, or 1.5 eV, apart. RPBE has no dispersion term, so can put a state that dispersion binds, as it does a large adsorbed molecule, far too high. The methods' agreement is therefore also counted without it."}, {"for": ["β-Si₃N₄(0001) with 6.0 NH₂ and 6.0 NH per nm²"], "about": "Plane-wave PAW DFT on slabs in VASP 6.6.1, with no zero-point terms. A learned potential proposed the structures, r²SCAN+rVV10 converged them, and any other method is a single point on those. This sort of step missed our check against measurements. Against 4 measured apparent activation energies, of silanes with silica's OH and of water with Al–CH₃, with zero-point terms added, r²SCAN+rVV10 was off by 0.27 eV on average (31% of their mean size), and too low in 2. On the same structures the error was 0.26 eV (30%) in HSE06-D3(BJ), 0.28 eV (33%) in rev-vdW-DF2, 0.48 eV (56%) in RPBE. Of 5 differences over 0.3 eV between those cases, r²SCAN+rVV10 had the right sign in 3, and was off by 0.45 eV (55%) on average. One reference was measured in supercritical CO₂, and one is our slope through two measured rates. No barrier of a metal precursor, or on a nitride, was checked. As a rough test of energies, one molecule's ligand exchanges in r²SCAN+rVV10 released this share of a whole cycle's measured heat, which includes the film's condensation: 72% for Al₂O₃. These checks, and any counts of repeated searches, are from calculations in our DFT code, another code. On our DFT code's structures for 81 cases, VASP's barriers and energies differed from that code's by a mean 0.016 eV in r²SCAN+rVV10 (1.4% of their mean size), by 0.009 eV or less in HSE06-D3(BJ) and RPBE (under 1%), and by 0.031 eV in rev-vdW-DF2 (3%). In the 38 quickest of 64 cases that were repeated whole, r²SCAN+rVV10's values differed by a median 0.013 eV (1%). But three of those searches ended with another path or site, and had values up to fourfold, or 1.5 eV, apart. RPBE has no dispersion term, so can put a state that dispersion binds, as it does a large adsorbed molecule, far too high. The methods' agreement is therefore also counted without it. A value “on a cluster” is a hybrid's on the slab, corrected to the named method on a cluster that is cut from it, and so isn't independent of that hybrid's."}], "members": [{"member": "Si(100)-(2×1), with one H on each dimer atom", "r²SCAN+rVV10": 1.12, "HSE06-D3(BJ)": 1.18, "rev-vdW-DF2": 0.96, "RPBE": 1.37, "ωB97M-V on a cluster": 1.45}, {"member": "hydroxylated α-Al₂O₃(0001), with 15.3 bridging OH per nm²", "note": "Its own record lists a doubt.", "r²SCAN+rVV10": 2.23, "HSE06-D3(BJ)": 2.45, "rev-vdW-DF2": 2.07, "RPBE": 2.95}, {"member": "β-Si₃N₄(0001) with 6.0 NH₂ and 6.0 NH per nm²", "r²SCAN+rVV10": 1.91, "HSE06-D3(BJ)": 1.98, "rev-vdW-DF2": 1.76, "RPBE": 2.38, "ωB97M-V on a cluster": 2.02}], "agreement": {"margin": 0.03, "all methods but RPBE and ωB97M-V on a cluster": {"on_each_member's_sign": {"agree": 3, "disagree": 0}, "on_each_pair's_order": {"agree": 3, "disagree": 0}}, "all methods": {"on_each_member's_sign": {"agree": 3, "disagree": 0}, "on_each_pair's_order": {"agree": 3, "disagree": 0}}, "HSE06-D3(BJ) against r²SCAN+rVV10": {"on_each_member's_sign": {"agree": 3, "disagree": 0}, "on_each_pair's_order": {"agree": 3, "disagree": 0}, "mean_difference": 0.117, "mean_absolute_difference_as_percent_of_the_mean_size": 6.7, "mean_absolute_difference_in_changes_between_members_as_percent_of_their_mean_size": 14.4}, "rev-vdW-DF2 against r²SCAN+rVV10": {"on_each_member's_sign": {"agree": 3, "disagree": 0}, "on_each_pair's_order": {"agree": 3, "disagree": 0}, "mean_difference": -0.157, "mean_absolute_difference_as_percent_of_the_mean_size": 8.9, "mean_absolute_difference_in_changes_between_members_as_percent_of_their_mean_size": 0.9}, "RPBE against r²SCAN+rVV10": {"on_each_member's_sign": {"agree": 3, "disagree": 0}, "on_each_pair's_order": {"agree": 3, "disagree": 0}, "mean_difference": 0.48, "mean_absolute_difference_as_percent_of_the_mean_size": 27.4, "mean_absolute_difference_in_changes_between_members_as_percent_of_their_mean_size": 42.3}, "ωB97M-V on a cluster against r²SCAN+rVV10": {"on_each_member's_sign": {"agree": 2, "disagree": 0}, "on_each_pair's_order": {"agree": 1, "disagree": 0}, "mean_difference": 0.22, "mean_absolute_difference_as_percent_of_the_mean_size": 14.5, "mean_absolute_difference_in_changes_between_members_as_percent_of_their_mean_size": 27.8}}}, {"quantity": "the largest rise on the whole way from the reactants to the products, any desorption included, in eV", "methods_and_checks": [{"for": ["Si(100)-(2×1), with one H on each dimer atom"], "about": "Plane-wave PAW DFT on slabs in VASP 6.6.1, with no zero-point terms. A learned potential proposed the structures, r²SCAN+rVV10 converged them, and any other method is a single point on those. This sort of step hasn't been checked against measurements. Where 17 of our saddles' energies from the gas were set against experiments, mostly for small molecules on silicon and metals, r²SCAN+rVV10 was off by 0.38 eV on average (70% of their mean size), and too low in 16. On the same structures the error was 0.30 eV (55%) in rev-vdW-DF2, 0.28 eV (51%) in RPBE. These checks, and any counts of repeated searches, are from calculations in our DFT code, another code. On our DFT code's structures for 81 cases, VASP's barriers and energies differed from that code's by a mean 0.016 eV in r²SCAN+rVV10 (1.4% of their mean size), by 0.009 eV or less in HSE06-D3(BJ) and RPBE (under 1%), and by 0.031 eV in rev-vdW-DF2 (3%). In the 38 quickest of 64 cases that were repeated whole, r²SCAN+rVV10's values differed by a median 0.013 eV (1%). But three of those searches ended with another path or site, and had values up to fourfold, or 1.5 eV, apart. RPBE has no dispersion term, so can put a state that dispersion binds, as it does a large adsorbed molecule, far too high. The methods' agreement is therefore also counted without it. A value “on a cluster” is a hybrid's on the slab, corrected to the named method on a cluster that is cut from it, and so isn't independent of that hybrid's."}, {"for": ["hydroxylated α-Al₂O₃(0001), with 15.3 bridging OH per nm²"], "about": "Plane-wave PAW DFT on slabs in VASP 6.6.1, with no zero-point terms. A learned potential proposed the structures, r²SCAN+rVV10 converged them, and any other method is a single point on those. This sort of step missed our check against measurements. Against 4 measured apparent activation energies, of silanes with silica's OH and of water with Al–CH₃, with zero-point terms added, r²SCAN+rVV10 was off by 0.27 eV on average (31% of their mean size), and too low in 2. On the same structures the error was 0.26 eV (30%) in HSE06-D3(BJ), 0.28 eV (33%) in rev-vdW-DF2, 0.48 eV (56%) in RPBE. Of 5 differences over 0.3 eV between those cases, r²SCAN+rVV10 had the right sign in 3, and was off by 0.45 eV (55%) on average. One reference was measured in supercritical CO₂, and one is our slope through two measured rates. No barrier of a metal precursor, or on a nitride, was checked. As a rough test of energies, one molecule's ligand exchanges in r²SCAN+rVV10 released this share of a whole cycle's measured heat, which includes the film's condensation: 72% for Al₂O₃. These checks, and any counts of repeated searches, are from calculations in our DFT code, another code. On our DFT code's structures for 81 cases, VASP's barriers and energies differed from that code's by a mean 0.016 eV in r²SCAN+rVV10 (1.4% of their mean size), by 0.009 eV or less in HSE06-D3(BJ) and RPBE (under 1%), and by 0.031 eV in rev-vdW-DF2 (3%). In the 38 quickest of 64 cases that were repeated whole, r²SCAN+rVV10's values differed by a median 0.013 eV (1%). But three of those searches ended with another path or site, and had values up to fourfold, or 1.5 eV, apart. RPBE has no dispersion term, so can put a state that dispersion binds, as it does a large adsorbed molecule, far too high. The methods' agreement is therefore also counted without it."}, {"for": ["β-Si₃N₄(0001) with 6.0 NH₂ and 6.0 NH per nm²"], "about": "Plane-wave PAW DFT on slabs in VASP 6.6.1, with no zero-point terms. A learned potential proposed the structures, r²SCAN+rVV10 converged them, and any other method is a single point on those. This sort of step missed our check against measurements. Against 4 measured apparent activation energies, of silanes with silica's OH and of water with Al–CH₃, with zero-point terms added, r²SCAN+rVV10 was off by 0.27 eV on average (31% of their mean size), and too low in 2. On the same structures the error was 0.26 eV (30%) in HSE06-D3(BJ), 0.28 eV (33%) in rev-vdW-DF2, 0.48 eV (56%) in RPBE. Of 5 differences over 0.3 eV between those cases, r²SCAN+rVV10 had the right sign in 3, and was off by 0.45 eV (55%) on average. One reference was measured in supercritical CO₂, and one is our slope through two measured rates. No barrier of a metal precursor, or on a nitride, was checked. As a rough test of energies, one molecule's ligand exchanges in r²SCAN+rVV10 released this share of a whole cycle's measured heat, which includes the film's condensation: 72% for Al₂O₃. These checks, and any counts of repeated searches, are from calculations in our DFT code, another code. On our DFT code's structures for 81 cases, VASP's barriers and energies differed from that code's by a mean 0.016 eV in r²SCAN+rVV10 (1.4% of their mean size), by 0.009 eV or less in HSE06-D3(BJ) and RPBE (under 1%), and by 0.031 eV in rev-vdW-DF2 (3%). In the 38 quickest of 64 cases that were repeated whole, r²SCAN+rVV10's values differed by a median 0.013 eV (1%). But three of those searches ended with another path or site, and had values up to fourfold, or 1.5 eV, apart. RPBE has no dispersion term, so can put a state that dispersion binds, as it does a large adsorbed molecule, far too high. The methods' agreement is therefore also counted without it. A value “on a cluster” is a hybrid's on the slab, corrected to the named method on a cluster that is cut from it, and so isn't independent of that hybrid's."}], "members": [{"member": "Si(100)-(2×1), with one H on each dimer atom", "r²SCAN+rVV10": 1.12, "HSE06-D3(BJ)": 1.18, "rev-vdW-DF2": 0.96, "RPBE": 1.69, "ωB97M-V on a cluster": 1.45}, {"member": "hydroxylated α-Al₂O₃(0001), with 15.3 bridging OH per nm²", "note": "Its own record lists a doubt.", "r²SCAN+rVV10": 2.23, "HSE06-D3(BJ)": 2.45, "rev-vdW-DF2": 2.07, "RPBE": 3.2}, {"member": "β-Si₃N₄(0001) with 6.0 NH₂ and 6.0 NH per nm²", "r²SCAN+rVV10": 1.91, "HSE06-D3(BJ)": 1.98, "rev-vdW-DF2": 1.76, "RPBE": 2.65, "ωB97M-V on a cluster": 2.02}], "agreement": {"margin": 0.03, "all methods but RPBE and ωB97M-V on a cluster": {"on_each_member's_sign": {"agree": 3, "disagree": 0}, "on_each_pair's_order": {"agree": 3, "disagree": 0}}, "all methods": {"on_each_member's_sign": {"agree": 3, "disagree": 0}, "on_each_pair's_order": {"agree": 3, "disagree": 0}}, "HSE06-D3(BJ) against r²SCAN+rVV10": {"on_each_member's_sign": {"agree": 3, "disagree": 0}, "on_each_pair's_order": {"agree": 3, "disagree": 0}, "mean_difference": 0.117, "mean_absolute_difference_as_percent_of_the_mean_size": 6.7, "mean_absolute_difference_in_changes_between_members_as_percent_of_their_mean_size": 14.4}, "rev-vdW-DF2 against r²SCAN+rVV10": {"on_each_member's_sign": {"agree": 3, "disagree": 0}, "on_each_pair's_order": {"agree": 3, "disagree": 0}, "mean_difference": -0.157, "mean_absolute_difference_as_percent_of_the_mean_size": 8.9, "mean_absolute_difference_in_changes_between_members_as_percent_of_their_mean_size": 0.9}, "RPBE against r²SCAN+rVV10": {"on_each_member's_sign": {"agree": 3, "disagree": 0}, "on_each_pair's_order": {"agree": 3, "disagree": 0}, "mean_difference": 0.76, "mean_absolute_difference_as_percent_of_the_mean_size": 43.3, "mean_absolute_difference_in_changes_between_members_as_percent_of_their_mean_size": 36.0}, "ωB97M-V on a cluster against r²SCAN+rVV10": {"on_each_member's_sign": {"agree": 2, "disagree": 0}, "on_each_pair's_order": {"agree": 1, "disagree": 0}, "mean_difference": 0.22, "mean_absolute_difference_as_percent_of_the_mean_size": 14.5, "mean_absolute_difference_in_changes_between_members_as_percent_of_their_mean_size": 27.8}}}, {"quantity": "the saddle's energy from the gas, in eV", "methods_and_checks": [{"for": ["Si(100)-(2×1), with one H on each dimer atom"], "about": "Plane-wave PAW DFT on slabs in VASP 6.6.1, with no zero-point terms. A learned potential proposed the structures, r²SCAN+rVV10 converged them, and any other method is a single point on those. This sort of step hasn't been checked against measurements. Where 17 of our saddles' energies from the gas were set against experiments, mostly for small molecules on silicon and metals, r²SCAN+rVV10 was off by 0.38 eV on average (70% of their mean size), and too low in 16. On the same structures the error was 0.30 eV (55%) in rev-vdW-DF2, 0.28 eV (51%) in RPBE. These checks, and any counts of repeated searches, are from calculations in our DFT code, another code. On our DFT code's structures for 81 cases, VASP's barriers and energies differed from that code's by a mean 0.016 eV in r²SCAN+rVV10 (1.4% of their mean size), by 0.009 eV or less in HSE06-D3(BJ) and RPBE (under 1%), and by 0.031 eV in rev-vdW-DF2 (3%). In the 38 quickest of 64 cases that were repeated whole, r²SCAN+rVV10's values differed by a median 0.013 eV (1%). But three of those searches ended with another path or site, and had values up to fourfold, or 1.5 eV, apart. RPBE has no dispersion term, so can put a state that dispersion binds, as it does a large adsorbed molecule, far too high. The methods' agreement is therefore also counted without it. A value “on a cluster” is a hybrid's on the slab, corrected to the named method on a cluster that is cut from it, and so isn't independent of that hybrid's."}, {"for": ["hydroxylated α-Al₂O₃(0001), with 15.3 bridging OH per nm²"], "about": "Plane-wave PAW DFT on slabs in VASP 6.6.1, with no zero-point terms. A learned potential proposed the structures, r²SCAN+rVV10 converged them, and any other method is a single point on those. This sort of step missed our check against measurements. Against 4 measured apparent activation energies, of silanes with silica's OH and of water with Al–CH₃, with zero-point terms added, r²SCAN+rVV10 was off by 0.27 eV on average (31% of their mean size), and too low in 2. On the same structures the error was 0.26 eV (30%) in HSE06-D3(BJ), 0.28 eV (33%) in rev-vdW-DF2, 0.48 eV (56%) in RPBE. Of 5 differences over 0.3 eV between those cases, r²SCAN+rVV10 had the right sign in 3, and was off by 0.45 eV (55%) on average. One reference was measured in supercritical CO₂, and one is our slope through two measured rates. No barrier of a metal precursor, or on a nitride, was checked. As a rough test of energies, one molecule's ligand exchanges in r²SCAN+rVV10 released this share of a whole cycle's measured heat, which includes the film's condensation: 72% for Al₂O₃. These checks, and any counts of repeated searches, are from calculations in our DFT code, another code. On our DFT code's structures for 81 cases, VASP's barriers and energies differed from that code's by a mean 0.016 eV in r²SCAN+rVV10 (1.4% of their mean size), by 0.009 eV or less in HSE06-D3(BJ) and RPBE (under 1%), and by 0.031 eV in rev-vdW-DF2 (3%). In the 38 quickest of 64 cases that were repeated whole, r²SCAN+rVV10's values differed by a median 0.013 eV (1%). But three of those searches ended with another path or site, and had values up to fourfold, or 1.5 eV, apart. RPBE has no dispersion term, so can put a state that dispersion binds, as it does a large adsorbed molecule, far too high. The methods' agreement is therefore also counted without it."}, {"for": ["β-Si₃N₄(0001) with 6.0 NH₂ and 6.0 NH per nm²"], "about": "Plane-wave PAW DFT on slabs in VASP 6.6.1, with no zero-point terms. A learned potential proposed the structures, r²SCAN+rVV10 converged them, and any other method is a single point on those. This sort of step missed our check against measurements. Against 4 measured apparent activation energies, of silanes with silica's OH and of water with Al–CH₃, with zero-point terms added, r²SCAN+rVV10 was off by 0.27 eV on average (31% of their mean size), and too low in 2. On the same structures the error was 0.26 eV (30%) in HSE06-D3(BJ), 0.28 eV (33%) in rev-vdW-DF2, 0.48 eV (56%) in RPBE. Of 5 differences over 0.3 eV between those cases, r²SCAN+rVV10 had the right sign in 3, and was off by 0.45 eV (55%) on average. One reference was measured in supercritical CO₂, and one is our slope through two measured rates. No barrier of a metal precursor, or on a nitride, was checked. As a rough test of energies, one molecule's ligand exchanges in r²SCAN+rVV10 released this share of a whole cycle's measured heat, which includes the film's condensation: 72% for Al₂O₃. These checks, and any counts of repeated searches, are from calculations in our DFT code, another code. On our DFT code's structures for 81 cases, VASP's barriers and energies differed from that code's by a mean 0.016 eV in r²SCAN+rVV10 (1.4% of their mean size), by 0.009 eV or less in HSE06-D3(BJ) and RPBE (under 1%), and by 0.031 eV in rev-vdW-DF2 (3%). In the 38 quickest of 64 cases that were repeated whole, r²SCAN+rVV10's values differed by a median 0.013 eV (1%). But three of those searches ended with another path or site, and had values up to fourfold, or 1.5 eV, apart. RPBE has no dispersion term, so can put a state that dispersion binds, as it does a large adsorbed molecule, far too high. The methods' agreement is therefore also counted without it. A value “on a cluster” is a hybrid's on the slab, corrected to the named method on a cluster that is cut from it, and so isn't independent of that hybrid's."}], "members": [{"member": "Si(100)-(2×1), with one H on each dimer atom", "r²SCAN+rVV10": 0.61, "HSE06-D3(BJ)": 0.58, "rev-vdW-DF2": 0.43, "RPBE": 1.69, "ωB97M-V on a cluster": 0.88}, {"member": "hydroxylated α-Al₂O₃(0001), with 15.3 bridging OH per nm²", "note": "Its own record lists a doubt.", "r²SCAN+rVV10": 1.39, "HSE06-D3(BJ)": 1.48, "rev-vdW-DF2": 1.31, "RPBE": 3.2}, {"member": "β-Si₃N₄(0001) with 6.0 NH₂ and 6.0 NH per nm²", "r²SCAN+rVV10": 1.24, "HSE06-D3(BJ)": 1.29, "rev-vdW-DF2": 1.18, "RPBE": 2.65, "ωB97M-V on a cluster": 1.35}], "agreement": {"margin": 0.03, "all methods but RPBE and ωB97M-V on a cluster": {"on_each_member's_sign": {"agree": 3, "disagree": 0}, "on_each_pair's_order": {"agree": 3, "disagree": 0}}, "all methods": {"on_each_member's_sign": {"agree": 3, "disagree": 0}, "on_each_pair's_order": {"agree": 3, "disagree": 0}}, "HSE06-D3(BJ) against r²SCAN+rVV10": {"on_each_member's_sign": {"agree": 3, "disagree": 0}, "on_each_pair's_order": {"agree": 3, "disagree": 0}, "mean_difference": 0.0367, "mean_absolute_difference_as_percent_of_the_mean_size": 5.2, "mean_absolute_difference_in_changes_between_members_as_percent_of_their_mean_size": 15.4}, "rev-vdW-DF2 against r²SCAN+rVV10": {"on_each_member's_sign": {"agree": 3, "disagree": 0}, "on_each_pair's_order": {"agree": 3, "disagree": 0}, "mean_difference": -0.107, "mean_absolute_difference_as_percent_of_the_mean_size": 9.9, "mean_absolute_difference_in_changes_between_members_as_percent_of_their_mean_size": 15.4}, "RPBE against r²SCAN+rVV10": {"on_each_member's_sign": {"agree": 3, "disagree": 0}, "on_each_pair's_order": {"agree": 3, "disagree": 0}, "mean_difference": 1.43, "mean_absolute_difference_as_percent_of_the_mean_size": 132.7, "mean_absolute_difference_in_changes_between_members_as_percent_of_their_mean_size": 93.6}, "ωB97M-V on a cluster against r²SCAN+rVV10": {"on_each_member's_sign": {"agree": 2, "disagree": 0}, "on_each_pair's_order": {"agree": 1, "disagree": 0}, "mean_difference": 0.19, "mean_absolute_difference_as_percent_of_the_mean_size": 20.5, "mean_absolute_difference_in_changes_between_members_as_percent_of_their_mean_size": 25.4}}}, {"quantity": "the adsorption energy, in eV", "methods_and_checks": [{"for": ["Si(100)-(2×1), with one H on each dimer atom"], "about": "Plane-wave PAW DFT on slabs in VASP 6.6.1, with no zero-point terms. A learned potential proposed the structures, r²SCAN+rVV10 converged them, and any other method is a single point on those. This sort of step hasn't been checked against measurements. Where 17 of our saddles' energies from the gas were set against experiments, mostly for small molecules on silicon and metals, r²SCAN+rVV10 was off by 0.38 eV on average (70% of their mean size), and too low in 16. On the same structures the error was 0.30 eV (55%) in rev-vdW-DF2, 0.28 eV (51%) in RPBE. These checks, and any counts of repeated searches, are from calculations in our DFT code, another code. On our DFT code's structures for 81 cases, VASP's barriers and energies differed from that code's by a mean 0.016 eV in r²SCAN+rVV10 (1.4% of their mean size), by 0.009 eV or less in HSE06-D3(BJ) and RPBE (under 1%), and by 0.031 eV in rev-vdW-DF2 (3%). In the 38 quickest of 64 cases that were repeated whole, r²SCAN+rVV10's values differed by a median 0.013 eV (1%). But three of those searches ended with another path or site, and had values up to fourfold, or 1.5 eV, apart. RPBE has no dispersion term, so can put a state that dispersion binds, as it does a large adsorbed molecule, far too high. The methods' agreement is therefore also counted without it. A value “on a cluster” is a hybrid's on the slab, corrected to the named method on a cluster that is cut from it, and so isn't independent of that hybrid's."}, {"for": ["hydroxylated α-Al₂O₃(0001), with 15.3 bridging OH per nm²"], "about": "Plane-wave PAW DFT on slabs in VASP 6.6.1, with no zero-point terms. A learned potential proposed the structures, r²SCAN+rVV10 converged them, and any other method is a single point on those. This sort of step missed our check against measurements. Against 4 measured apparent activation energies, of silanes with silica's OH and of water with Al–CH₃, with zero-point terms added, r²SCAN+rVV10 was off by 0.27 eV on average (31% of their mean size), and too low in 2. On the same structures the error was 0.26 eV (30%) in HSE06-D3(BJ), 0.28 eV (33%) in rev-vdW-DF2, 0.48 eV (56%) in RPBE. Of 5 differences over 0.3 eV between those cases, r²SCAN+rVV10 had the right sign in 3, and was off by 0.45 eV (55%) on average. One reference was measured in supercritical CO₂, and one is our slope through two measured rates. No barrier of a metal precursor, or on a nitride, was checked. As a rough test of energies, one molecule's ligand exchanges in r²SCAN+rVV10 released this share of a whole cycle's measured heat, which includes the film's condensation: 72% for Al₂O₃. These checks, and any counts of repeated searches, are from calculations in our DFT code, another code. On our DFT code's structures for 81 cases, VASP's barriers and energies differed from that code's by a mean 0.016 eV in r²SCAN+rVV10 (1.4% of their mean size), by 0.009 eV or less in HSE06-D3(BJ) and RPBE (under 1%), and by 0.031 eV in rev-vdW-DF2 (3%). In the 38 quickest of 64 cases that were repeated whole, r²SCAN+rVV10's values differed by a median 0.013 eV (1%). But three of those searches ended with another path or site, and had values up to fourfold, or 1.5 eV, apart. RPBE has no dispersion term, so can put a state that dispersion binds, as it does a large adsorbed molecule, far too high. The methods' agreement is therefore also counted without it."}, {"for": ["β-Si₃N₄(0001) with 6.0 NH₂ and 6.0 NH per nm²"], "about": "Plane-wave PAW DFT on slabs in VASP 6.6.1, with no zero-point terms. A learned potential proposed the structures, r²SCAN+rVV10 converged them, and any other method is a single point on those. This sort of step missed our check against measurements. Against 4 measured apparent activation energies, of silanes with silica's OH and of water with Al–CH₃, with zero-point terms added, r²SCAN+rVV10 was off by 0.27 eV on average (31% of their mean size), and too low in 2. On the same structures the error was 0.26 eV (30%) in HSE06-D3(BJ), 0.28 eV (33%) in rev-vdW-DF2, 0.48 eV (56%) in RPBE. Of 5 differences over 0.3 eV between those cases, r²SCAN+rVV10 had the right sign in 3, and was off by 0.45 eV (55%) on average. One reference was measured in supercritical CO₂, and one is our slope through two measured rates. No barrier of a metal precursor, or on a nitride, was checked. As a rough test of energies, one molecule's ligand exchanges in r²SCAN+rVV10 released this share of a whole cycle's measured heat, which includes the film's condensation: 72% for Al₂O₃. These checks, and any counts of repeated searches, are from calculations in our DFT code, another code. On our DFT code's structures for 81 cases, VASP's barriers and energies differed from that code's by a mean 0.016 eV in r²SCAN+rVV10 (1.4% of their mean size), by 0.009 eV or less in HSE06-D3(BJ) and RPBE (under 1%), and by 0.031 eV in rev-vdW-DF2 (3%). In the 38 quickest of 64 cases that were repeated whole, r²SCAN+rVV10's values differed by a median 0.013 eV (1%). But three of those searches ended with another path or site, and had values up to fourfold, or 1.5 eV, apart. RPBE has no dispersion term, so can put a state that dispersion binds, as it does a large adsorbed molecule, far too high. The methods' agreement is therefore also counted without it. A value “on a cluster” is a hybrid's on the slab, corrected to the named method on a cluster that is cut from it, and so isn't independent of that hybrid's."}], "members": [{"member": "Si(100)-(2×1), with one H on each dimer atom", "r²SCAN+rVV10": -0.51, "HSE06-D3(BJ)": -0.6, "rev-vdW-DF2": -0.53, "RPBE": 0.32, "ωB97M-V on a cluster": -0.57}, {"member": "hydroxylated α-Al₂O₃(0001), with 15.3 bridging OH per nm²", "note": "Its own record lists a doubt.", "r²SCAN+rVV10": -0.84, "HSE06-D3(BJ)": -0.97, "rev-vdW-DF2": -0.76, "RPBE": 0.26}, {"member": "β-Si₃N₄(0001) with 6.0 NH₂ and 6.0 NH per nm²", "r²SCAN+rVV10": -0.67, "HSE06-D3(BJ)": -0.7, "rev-vdW-DF2": -0.58, "RPBE": 0.28, "ωB97M-V on a cluster": -0.67}], "agreement": {"margin": 0.03, "all methods but RPBE and ωB97M-V on a cluster": {"on_each_member's_sign": {"agree": 3, "disagree": 0}, "on_each_pair's_order": {"agree": 3, "disagree": 0}}, "all methods": {"on_each_member's_sign": {"agree": 0, "disagree": 3}, "on_each_pair's_order": {"agree": 2, "disagree": 0, "too_close_to_tell": 1}}, "HSE06-D3(BJ) against r²SCAN+rVV10": {"on_each_member's_sign": {"agree": 3, "disagree": 0}, "on_each_pair's_order": {"agree": 3, "disagree": 0}, "mean_difference": -0.0833, "mean_absolute_difference_as_percent_of_the_mean_size": 12.4, "mean_absolute_difference_in_changes_between_members_as_percent_of_their_mean_size": 30.3}, "rev-vdW-DF2 against r²SCAN+rVV10": {"on_each_member's_sign": {"agree": 3, "disagree": 0}, "on_each_pair's_order": {"agree": 3, "disagree": 0}, "mean_difference": 0.05, "mean_absolute_difference_as_percent_of_the_mean_size": 9.4, "mean_absolute_difference_in_changes_between_members_as_percent_of_their_mean_size": 33.3}, "RPBE against r²SCAN+rVV10": {"on_each_member's_sign": {"agree": 0, "disagree": 3}, "on_each_pair's_order": {"agree": 2, "disagree": 0, "too_close_to_tell": 1}, "mean_difference": 0.96, "mean_absolute_difference_as_percent_of_the_mean_size": 142.6, "mean_absolute_difference_in_changes_between_members_as_percent_of_their_mean_size": 81.8}, "ωB97M-V on a cluster against r²SCAN+rVV10": {"on_each_member's_sign": {"agree": 2, "disagree": 0}, "on_each_pair's_order": {"agree": 1, "disagree": 0}, "mean_difference": -0.03, "mean_absolute_difference_as_percent_of_the_mean_size": 5.1, "mean_absolute_difference_in_changes_between_members_as_percent_of_their_mean_size": 37.5}}}, {"quantity": "the reaction energy, in eV", "methods_and_checks": [{"for": ["Si(100)-(2×1), with one H on each dimer atom"], "about": "Plane-wave PAW DFT on slabs in VASP 6.6.1, with no zero-point terms. A learned potential proposed the structures, r²SCAN+rVV10 converged them, and any other method is a single point on those. This sort of step hasn't been checked against measurements. Where 17 of our saddles' energies from the gas were set against experiments, mostly for small molecules on silicon and metals, r²SCAN+rVV10 was off by 0.38 eV on average (70% of their mean size), and too low in 16. On the same structures the error was 0.30 eV (55%) in rev-vdW-DF2, 0.28 eV (51%) in RPBE. These checks, and any counts of repeated searches, are from calculations in our DFT code, another code. On our DFT code's structures for 81 cases, VASP's barriers and energies differed from that code's by a mean 0.016 eV in r²SCAN+rVV10 (1.4% of their mean size), by 0.009 eV or less in HSE06-D3(BJ) and RPBE (under 1%), and by 0.031 eV in rev-vdW-DF2 (3%). In the 38 quickest of 64 cases that were repeated whole, r²SCAN+rVV10's values differed by a median 0.013 eV (1%). But three of those searches ended with another path or site, and had values up to fourfold, or 1.5 eV, apart. RPBE has no dispersion term, so can put a state that dispersion binds, as it does a large adsorbed molecule, far too high. The methods' agreement is therefore also counted without it. A value “on a cluster” is a hybrid's on the slab, corrected to the named method on a cluster that is cut from it, and so isn't independent of that hybrid's."}, {"for": ["hydroxylated α-Al₂O₃(0001), with 15.3 bridging OH per nm²"], "about": "Plane-wave PAW DFT on slabs in VASP 6.6.1, with no zero-point terms. A learned potential proposed the structures, r²SCAN+rVV10 converged them, and any other method is a single point on those. This sort of step missed our check against measurements. Against 4 measured apparent activation energies, of silanes with silica's OH and of water with Al–CH₃, with zero-point terms added, r²SCAN+rVV10 was off by 0.27 eV on average (31% of their mean size), and too low in 2. On the same structures the error was 0.26 eV (30%) in HSE06-D3(BJ), 0.28 eV (33%) in rev-vdW-DF2, 0.48 eV (56%) in RPBE. Of 5 differences over 0.3 eV between those cases, r²SCAN+rVV10 had the right sign in 3, and was off by 0.45 eV (55%) on average. One reference was measured in supercritical CO₂, and one is our slope through two measured rates. No barrier of a metal precursor, or on a nitride, was checked. As a rough test of energies, one molecule's ligand exchanges in r²SCAN+rVV10 released this share of a whole cycle's measured heat, which includes the film's condensation: 72% for Al₂O₃. These checks, and any counts of repeated searches, are from calculations in our DFT code, another code. On our DFT code's structures for 81 cases, VASP's barriers and energies differed from that code's by a mean 0.016 eV in r²SCAN+rVV10 (1.4% of their mean size), by 0.009 eV or less in HSE06-D3(BJ) and RPBE (under 1%), and by 0.031 eV in rev-vdW-DF2 (3%). In the 38 quickest of 64 cases that were repeated whole, r²SCAN+rVV10's values differed by a median 0.013 eV (1%). But three of those searches ended with another path or site, and had values up to fourfold, or 1.5 eV, apart. RPBE has no dispersion term, so can put a state that dispersion binds, as it does a large adsorbed molecule, far too high. The methods' agreement is therefore also counted without it."}, {"for": ["β-Si₃N₄(0001) with 6.0 NH₂ and 6.0 NH per nm²"], "about": "Plane-wave PAW DFT on slabs in VASP 6.6.1, with no zero-point terms. A learned potential proposed the structures, r²SCAN+rVV10 converged them, and any other method is a single point on those. This sort of step missed our check against measurements. Against 4 measured apparent activation energies, of silanes with silica's OH and of water with Al–CH₃, with zero-point terms added, r²SCAN+rVV10 was off by 0.27 eV on average (31% of their mean size), and too low in 2. On the same structures the error was 0.26 eV (30%) in HSE06-D3(BJ), 0.28 eV (33%) in rev-vdW-DF2, 0.48 eV (56%) in RPBE. Of 5 differences over 0.3 eV between those cases, r²SCAN+rVV10 had the right sign in 3, and was off by 0.45 eV (55%) on average. One reference was measured in supercritical CO₂, and one is our slope through two measured rates. No barrier of a metal precursor, or on a nitride, was checked. As a rough test of energies, one molecule's ligand exchanges in r²SCAN+rVV10 released this share of a whole cycle's measured heat, which includes the film's condensation: 72% for Al₂O₃. These checks, and any counts of repeated searches, are from calculations in our DFT code, another code. On our DFT code's structures for 81 cases, VASP's barriers and energies differed from that code's by a mean 0.016 eV in r²SCAN+rVV10 (1.4% of their mean size), by 0.009 eV or less in HSE06-D3(BJ) and RPBE (under 1%), and by 0.031 eV in rev-vdW-DF2 (3%). In the 38 quickest of 64 cases that were repeated whole, r²SCAN+rVV10's values differed by a median 0.013 eV (1%). But three of those searches ended with another path or site, and had values up to fourfold, or 1.5 eV, apart. RPBE has no dispersion term, so can put a state that dispersion binds, as it does a large adsorbed molecule, far too high. The methods' agreement is therefore also counted without it. A value “on a cluster” is a hybrid's on the slab, corrected to the named method on a cluster that is cut from it, and so isn't independent of that hybrid's."}], "members": [{"member": "Si(100)-(2×1), with one H on each dimer atom", "r²SCAN+rVV10": -0.43, "HSE06-D3(BJ)": -0.69, "rev-vdW-DF2": -0.49, "RPBE": 0.02}, {"member": "hydroxylated α-Al₂O₃(0001), with 15.3 bridging OH per nm²", "note": "Its own record lists a doubt.", "r²SCAN+rVV10": -0.48, "HSE06-D3(BJ)": -0.63, "rev-vdW-DF2": -0.41, "RPBE": 0.56}, {"member": "β-Si₃N₄(0001) with 6.0 NH₂ and 6.0 NH per nm²", "r²SCAN+rVV10": -0.49, "HSE06-D3(BJ)": -0.58, "rev-vdW-DF2": -0.4, "RPBE": 0.27, "ωB97M-V on a cluster": -0.56}], "agreement": {"margin": 0.03, "all methods but RPBE and ωB97M-V on a cluster": {"on_each_member's_sign": {"agree": 3, "disagree": 0}, "on_each_pair's_order": {"agree": 0, "disagree": 2, "too_close_to_tell": 1}}, "all methods": {"on_each_member's_sign": {"agree": 0, "disagree": 2, "too_close_to_tell": 1}, "on_each_pair's_order": {"agree": 0, "disagree": 3}}, "HSE06-D3(BJ) against r²SCAN+rVV10": {"on_each_member's_sign": {"agree": 3, "disagree": 0}, "on_each_pair's_order": {"agree": 0, "disagree": 2, "too_close_to_tell": 1}, "mean_difference": -0.167, "mean_absolute_difference_as_percent_of_the_mean_size": 35.7, "mean_absolute_difference_in_changes_between_members_as_percent_of_their_mean_size": 283.3}, "rev-vdW-DF2 against r²SCAN+rVV10": {"on_each_member's_sign": {"agree": 3, "disagree": 0}, "on_each_pair's_order": {"agree": 0, "disagree": 2, "too_close_to_tell": 1}, "mean_difference": 0.0333, "mean_absolute_difference_as_percent_of_the_mean_size": 15.7, "mean_absolute_difference_in_changes_between_members_as_percent_of_their_mean_size": 250.0}, "RPBE against r²SCAN+rVV10": {"on_each_member's_sign": {"agree": 0, "disagree": 2, "too_close_to_tell": 1}, "on_each_pair's_order": {"agree": 0, "disagree": 2, "too_close_to_tell": 1}, "mean_difference": 0.75, "mean_absolute_difference_as_percent_of_the_mean_size": 160.7, "mean_absolute_difference_in_changes_between_members_as_percent_of_their_mean_size": 983.3}}}]}